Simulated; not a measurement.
{"formula": "Ba3S2", "space_group": "R-3m", "property": "one free layer's structure and bands, and the energy to peel it off the crystal", "method": {"name": "r²SCAN+rVV10", "program": "dft", "known_error": "In our tests its exfoliation energies lay within the wide scatter of measurements for three crystals and 35% under the one measurement for a fourth, and of gapless layers only graphene has been compared, whose work function it put 0.3 eV too low."}, "notes": ["The layer's values leave out spin–orbit coupling.", "The layer was relaxed with about 14 Å of vacuum between its images, keeping its symmetry, and wasn't tested for distortions or unstable vibrations. Its cell is converged to about 0.3% by its stress, with any steps made between relaxations in fixed cells.", "The space group and the ground state are the bulk crystal's, as are the sizes of the errors in the later notes, though their warnings about the method hold for the layer too."], "caution": "Some of these results are doubtful; see the notes after them.", "values": {"exfoliation_energy_meV_per_Å2": 50.2, "exfoliation_energy_meV_per_atom": 174, "exfoliation_energy_from_a_better_stacking_meV_per_Å2": 51.5, "layer_band_gap_eV": 0.0, "layer_states_at_fermi_level_per_eV_per_atom": 0.62, "layer_work_function_eV": 3.23, "layer_magnetic_order": "none", "layer_thickness_between_outermost_nuclei_Å": 7.33, "layer_strain_when_freed_percent": -0.7, "layer_spacing_in_the_crystal_Å": 11.49, "shortest_contact_between_layers_Å": 4.93}, "structure": {"free_layer": {"layer_group_in_its_standard_setting": "p-3m1", "cell": {"a": 4.445, "b": 4.445, "gamma": 120.0}, "columns": ["element", "x", "y", "height_Å"], "atoms": [["Ba", 0.3333, 0.6667, -3.667], ["Ba", 0.0, 0.0, 0.0], ["Ba", 0.6667, 0.3333, 3.667], ["S", 0.6667, 0.3333, -1.898], ["S", 0.3333, 0.6667, 1.898]], "relaxed_in": "r²SCAN+rVV10"}, "bulk_crystal": {"cell": {"a": 4.478, "c": 34.459}, "sites": [["Ba", "3a", 0, 0, 0], ["Ba", "6c", 0, 0, 0.2275], ["S", "6c", 0, 0, 0.388]], "relaxed_in": "r²SCAN+rVV10", "starting_structure": "a calculated one from the Alexandria database"}}, "ground_state": {"method": "r²SCAN+rVV10", "program": "dft", "energy_above_hull_meV_per_atom": 62, "magnetic_order": "none"}, "notes_on_the_results": {"notes": ["Those differ slightly, which adds to the error of any difference between the runs, and can by itself fail a check.", "By an estimate from runs of rigid layers, the crystal would gain 1.3 meV/Å² by sliding its layers to another stacking.", "The shortest contact between the crystal's layers is Ba–Ba, which may be partly a chemical bond, unlike those in the van der Waals crystals of our tests."]}, "run_times": {"this_property": ["r²SCAN+rVV10 single point, 4 runs (5 atoms, 1,014 k-points): 14 to 28 s each on 4 vCPUs (AMD EPYC), summing to 84 s.", "r²SCAN+rVV10 single point (5 atoms, 1,014 k-points): 12 s on 16 vCPUs (AMD EPYC).", "r²SCAN+rVV10 single point, 2 runs (5 atoms, 169 k-points, cell with vacuum): 16 to 17 s each on 4 vCPUs (AMD EPYC).", "r²SCAN+rVV10 relaxation in a fixed cell, 3 runs (5 atoms, 169 k-points, cell with vacuum): from 17 s (3 steps) to 20 s (4 steps) on 16 vCPUs (AMD EPYC), summing to 54 s.", "r²SCAN+rVV10 single point with band energies (5 atoms, 169 k-points, bands at 111 k-points, cell with vacuum): 11 s on 16 vCPUs (AMD EPYC).", "Together these used 28 vCPU-minutes."]}}